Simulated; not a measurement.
{"formula": "GdPdAl", "space_group": "Pnma", "property": "altermagnetism and spin splitting", "method": {"name": "r²SCAN", "program": "dft", "known_error": "Its classing of a given order agreed with a second analysis for all 137 antiferromagnets in our tests, so it is as sure as the calculated order and structure."}, "notes": ["In the calculated order, spins are opposed in half of the Gd–Gd pairs at 3.59 Å and in all at 3.67 Å. The real crystal's pattern can be another.", "The remaining notes are on the crystal's structure and ground state.", "r²SCAN can choose the wrong magnetic order in a metal."], "caution": "The crystal's structure or ground state is in some doubt; see the notes after the results.", "values": {"is_altermagnet": false, "largest_spin_moment_within_a_sphere_μB": 7.11, "best_other_order_less_best_altermagnet_meV_per_magnetic_atom": -11}, "structure": {"cell": {"a": 7.002, "b": 4.456, "c": 7.753}, "sites": [["Gd", "4c", 0.0349, 0.25, 0.179], ["Pd", "4c", 0.2759, 0.25, 0.8827], ["Al", "4c", 0.1417, 0.25, 0.5635]], "relaxed_in": "r²SCAN", "starting_structure": "a calculated one from the Open Quantum Materials Database"}, "ground_state": {"method": "r²SCAN", "program": "dft", "energy_above_hull_meV_per_atom": 0, "magnetic_order": "antiferromagnetic"}, "notes_on_the_results": {"notes": ["It isn't an altermagnet, since a translation takes one spin's atoms to the other's, which makes the two spins' bands the same at every k-point. Of the orders that were searched, the best altermagnet lies 11 meV per Gd higher. That compares the best order of each sort on the structure and k-points of the search's rougher runs, and so leaves out what each gains by relaxing.", "The remaining notes are on the crystal's structure and ground state.", "In its magnetic order, a distortion strains the crystal by up to 0.3%, which is averaged out in the structure that is given."]}}